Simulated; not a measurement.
{"series": "Ru adatoms on faces of Cu", "what_changes": "the face", "about": "These values are gathered from the members' own records, and the series may have further members that aren't given here. A pair of members is compared in the methods that have both. The methods disagree on it if two put it in opposite orders, each by more than any stated margin, and it's otherwise too close to tell if one is within that margin. Signs are counted likewise. A percentage is null where the mean size is within the margin. Agreement between methods doesn't show that they're right.", "quantities": [{"quantity": "barrier for hopping, in the easiest direction, in eV", "methods_and_checks": ["Plane-wave PAW in the DFT code. Sites and paths were searched on a learned potential that was corrected to each member's first method, and were converged in every semilocal one, while any hybrid's values are single points. A barrier for hopping is the highest saddle on the lowest route that was found from the adatom's lowest site to a copy of it, less that site's energy. On flat faces, mostly of metals, r²SCAN+rVV10's barriers have a median error of 26% against 87 measurements, which misses our mark of 20%."], "members": [{"member": "Cu(100)", "r²SCAN+rVV10": 0.73, "PBEsol": 0.93, "RPBE": 0.771}, {"member": "Cu(110)", "note": "Its own record lists a doubt, and the adatom is only metastable on the surface. A rearranged structure has an adsorption energy of -4.63 eV in r²SCAN+rVV10.", "r²SCAN+rVV10": 0.495, "PBEsol": 0.437, "RPBE": 0.397}, {"member": "Cu(111)", "r²SCAN+rVV10": 0.021, "PBEsol": 0.017, "RPBE": 0.011}], "agreement": {"margin": 0.02, "all methods": {"on_each_member's_sign": {"agree": 2, "disagree": 0, "too_close_to_tell": 1}, "on_each_pair's_order": {"agree": 3, "disagree": 0}}, "PBEsol against r²SCAN+rVV10": {"on_each_member's_sign": {"agree": 2, "disagree": 0, "too_close_to_tell": 1}, "on_each_pair's_order": {"agree": 3, "disagree": 0}, "mean_difference": 0.046, "mean_absolute_difference_as_percent_of_the_mean_size": 21.0, "mean_absolute_difference_in_changes_between_members_as_percent_of_their_mean_size": 36.4}, "RPBE against r²SCAN+rVV10": {"on_each_member's_sign": {"agree": 2, "disagree": 0, "too_close_to_tell": 1}, "on_each_pair's_order": {"agree": 3, "disagree": 0}, "mean_difference": -0.0223, "mean_absolute_difference_as_percent_of_the_mean_size": 12.0, "mean_absolute_difference_in_changes_between_members_as_percent_of_their_mean_size": 19.6}}}, {"quantity": "barrier for exchange with a surface atom, in eV", "methods_and_checks": ["Plane-wave PAW in the DFT code. Sites and paths were searched on a learned potential that was corrected to each member's first method, and were converged in every semilocal one, while any hybrid's values are single points. In an exchange the adatom takes a surface atom's place, and that atom becomes the adatom. On flat faces, mostly of metals, r²SCAN+rVV10's barriers have a median error of 26% against 87 measurements, which misses our mark of 20%."], "members": [{"member": "Cu(100)", "r²SCAN+rVV10": 0.776, "PBEsol": 0.704, "RPBE": 0.603}, {"member": "Cu(110)", "note": "Its own record lists a doubt, and the adatom is only metastable on the surface. A rearranged structure has an adsorption energy of -4.63 eV in r²SCAN+rVV10.", "r²SCAN+rVV10": 0.409, "PBEsol": 0.333, "RPBE": 0.301}], "agreement": {"margin": 0.02, "all methods": {"on_each_member's_sign": {"agree": 2, "disagree": 0}, "on_each_pair's_order": {"agree": 1, "disagree": 0}}, "PBEsol against r²SCAN+rVV10": {"on_each_member's_sign": {"agree": 2, "disagree": 0}, "on_each_pair's_order": {"agree": 1, "disagree": 0}, "mean_difference": -0.074, "mean_absolute_difference_as_percent_of_the_mean_size": 12.5, "mean_absolute_difference_in_changes_between_members_as_percent_of_their_mean_size": 1.1}, "RPBE against r²SCAN+rVV10": {"on_each_member's_sign": {"agree": 2, "disagree": 0}, "on_each_pair's_order": {"agree": 1, "disagree": 0}, "mean_difference": -0.141, "mean_absolute_difference_as_percent_of_the_mean_size": 23.7, "mean_absolute_difference_in_changes_between_members_as_percent_of_their_mean_size": 17.7}}}, {"quantity": "adsorption energy, in eV", "methods_and_checks": ["Plane-wave PAW in the DFT code. Sites and paths were searched on a learned potential that was corrected to each member's first method, and were converged in every semilocal one, while any hybrid's values are single points. An adsorption energy is from the clean slab and the free atom, and is negative where the atom binds. Against 26 measured adsorption energies of metal atoms, nearly all on metals, r²SCAN+rVV10's median error is 26% (0.53 eV; always guessing the measured median gives 15%), and it binds too strongly in 21. That misses our mark of 10%."], "members": [{"member": "Cu(100)", "r²SCAN+rVV10": -3.853, "PBEsol": -4.521, "RPBE": -3.184}, {"member": "Cu(110)", "note": "Its own record lists a doubt, and the adatom is only metastable on the surface. A rearranged structure has an adsorption energy of -4.63 eV in r²SCAN+rVV10.", "r²SCAN+rVV10": -4.434, "PBEsol": -5.108, "RPBE": -3.686}, {"member": "Cu(111)", "r²SCAN+rVV10": -3.453, "PBEsol": -3.868, "RPBE": -2.733}], "agreement": {"margin": 0.02, "all methods": {"on_each_member's_sign": {"agree": 3, "disagree": 0}, "on_each_pair's_order": {"agree": 3, "disagree": 0}}, "PBEsol against r²SCAN+rVV10": {"on_each_member's_sign": {"agree": 3, "disagree": 0}, "on_each_pair's_order": {"agree": 3, "disagree": 0}, "mean_difference": -0.586, "mean_absolute_difference_as_percent_of_the_mean_size": 15.0, "mean_absolute_difference_in_changes_between_members_as_percent_of_their_mean_size": 26.4}, "RPBE against r²SCAN+rVV10": {"on_each_member's_sign": {"agree": 3, "disagree": 0}, "on_each_pair's_order": {"agree": 3, "disagree": 0}, "mean_difference": 0.712, "mean_absolute_difference_as_percent_of_the_mean_size": 18.2, "mean_absolute_difference_in_changes_between_members_as_percent_of_their_mean_size": 8.1}}}]}